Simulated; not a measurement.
{"formula": "C16H17NO4SZn", "space_group": "P2_1", "property": "effective masses", "method": {"name": "r²SCAN+rVV10 without spin–orbit coupling or phonons, as the bare bands' conductivity masses, averaged over each edge's carriers at 300 K", "program": "The DFT code and BoltzTraP2 26.3.1"}, "notes": ["A carrier's mass is the harmonic mean over directions.", "The distance to the next band is the least at one k-point, among the states within 0.1 eV of the edge.", "A density-of-states mass gives the effective density of states at 300 K, and can lie under the conductivity mass where a band isn't parabolic.", "Values are capped at 50 mₑ. A heavier mass is only rough, and the interpolation's noise can make it far too light.", "Coordinates of k are in the reciprocal axes of the conventional cell.", "The remaining notes are on the crystal's structure and ground state.", "The gap in r²SCAN+rVV10 is typically 20 to 30% too narrow, by our tests."], "caution": "Some of these results are doubtful; see the notes after them.", "values": {"electron_mass_mₑ": 16, "electron_masses_by_direction_mₑ": {"at 2° from a": 6.4, "along b": "over 50", "at 2° from the normal to the ab plane": "over 50"}, "electron_density_of_states_mass_mₑ": 11, "effective_density_of_conduction_states_at_300_K_per_cm3": 8.7e+20, "conduction_bottom_at": "Γ", "distance_to_the_next_conduction_band_eV": 0.0, "hole_mass_mₑ": 18, "hole_masses_by_direction_mₑ": {"at 6° from c": 9.2, "along b": 28, "at 6° from the normal to the bc plane": "over 50"}, "hole_density_of_states_mass_mₑ": 9.3, "effective_density_of_valence_states_at_300_K_per_cm3": 7.1e+20, "valence_top_at": "zone-boundary point k = (0.5, 0, 0)", "distance_to_the_next_valence_band_eV": 0.0}, "structure": {"cell": {"a": 9.503, "b": 7.559, "c": 11.45, "beta": 107.6}, "sites": [["N", "2a", 0.0227, -0.001, 0.281], ["H", "2a", -0.0189, 0.092, 0.9433], ["H", "2a", 0.0336, 0.5643, 0.8993], ["H", "2a", 0.0252, 0.1445, 0.7495], ["H", "2a", 0.1335, 0.7034, 0.7745], ["H", "2a", 0.1371, 0.4017, 0.4379], ["H", "2a", 0.1689, 0.3029, 0.3056], ["H", "2a", 0.2246, 0.3528, 0.6846], ["H", "2a", 0.2541, 0.0414, 0.7105], ["H", "2a", 0.2481, 0.515, 0.3623], ["H", "2a", 0.2641, 0.418, 0.8393], ["H", "2a", 0.3411, 0.5382, 0.7404], ["H", "2a", 0.4362, 0.8667, 0.8708], ["H", "2a", 0.3975, 0.1603, 0.2998], ["H", "2a", 0.4278, 0.6745, 0.5814], ["H", "2a", 0.4814, 0.6698, 0.2697], ["H", "2a", 0.5108, 0.7238, 0.0663], ["H", "2a", 0.4942, 0.3688, 0.3386], ["Zn", "2a", 0.168, 0.9346, 0.4403], ["C", "2a", 0.0479, 0.9971, 0.1757], ["C", "2a", 0.0824, 0.0414, 0.9314], ["C", "2a", 0.0849, 0.6615, 0.5833], ["C", "2a", 0.1069, 0.0728, 0.8204], ["C", "2a", 0.1096, 0.5896, 0.7124], ["C", "2a", 0.1712, 0.9209, 0.1479], ["C", "2a", 0.1861, 0.9488, 0.0268], ["C", "2a", 0.2156, 0.3845, 0.3865], ["C", "2a", 0.2364, 0.0147, 0.7978], ["C", "2a", 0.2437, 0.4669, 0.746], ["C", "2a", 0.2809, 0.8212, 0.2369], ["C", "2a", 0.3134, 0.8818, 0], ["C", "2a", 0.3367, 0.9182, 0.8866], ["C", "2a", 0.4006, 0.7469, 0.2014], ["C", "2a", 0.4166, 0.778, 0.0892], ["C", "2a", 0.4692, 0.2416, 0.3726], ["O", "2a", 0.0256, 0.1137, 0.5019], ["O", "2a", 0.1843, 0.7662, 0.5726], ["O", "2a", 0.279, 0.7931, 0.3474], ["O", "2a", 0.3368, 0.1028, 0.5235], ["S", "2a", 0.3786, 0.2846, 0.4855]], "relaxed_in": "r²SCAN+rVV10", "starting_structure": "a measured one from the Crystallography Open Database"}, "ground_state": {"method": "r²SCAN+rVV10", "program": "dft", "energy_above_hull_meV_per_atom": 194, "magnetic_order": "none"}, "notes_on_the_results": {"notes": ["Electrons, whose edge lies at Γ: 6.43 mₑ at 2° from a, 57 along b and 79 at 2° from the normal to the ab plane, with a harmonic mean of 16.2. Their density-of-states mass, with all bands and valleys, is 10.6 mₑ. At the edge's own wavevector, the next band lies 0.03 eV higher. Among the states within 0.1 eV of the edge, that vertical distance falls to zero.", "Holes, whose edge lies at the zone-boundary point k = (0.5, 0, 0): 9.19 mₑ at 6° from c, 27.7 along b and 53 at 6° from the normal to the bc plane, with a harmonic mean of 18.3. Their density-of-states mass, with all bands and valleys, is 9.30 mₑ. At the edge's own wavevector, the next band lies 0.09 eV lower. Among the states within 0.1 eV of the edge, that vertical distance falls to zero.", "The remaining notes are on the crystal's structure and ground state.", "Its volume ends 6% smaller than in the measured structure from which it began. The calculation leaves out thermal and zero-point expansion."], "on_the_method": {"known_error": "We have no test on bands as narrow as its electrons' and holes', whose masses depend strongly on the functional, and whose real carriers often hop as small polarons."}}, "run_times": {"this_property": ["r²SCAN+rVV10 single point with band energies, 4 runs (80 atoms, 18 k-points): from 34 s (bands at 26 k-points) to 2.2 min (bands at 320 k-points) on 16 vCPUs (AMD EPYC), summing to 6.1 min.", "BoltzTraP2, band interpolation and Boltzmann transport (80 atoms, 4 bands, 146 irreducible k-points): 3 s on 4 vCPUs (AMD EPYC).", "Together these used 98 vCPU-minutes."]}}